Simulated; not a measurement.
{"formula": "NiCuZnGa", "space_group": "F-43m", "property": "plasma frequency and Fermi velocity", "method": {"name": "r²SCAN", "program": "The DFT code and BoltzTraP2 26.3.1", "known_error": "In our tests on 28 metals, its plasma frequencies missed the measured ones by 13% in the median and were mostly too high, most of all in the magnets Fe and FeSn, at 1.7 and 2.6 times the measured."}, "notes": ["BoltzTraP2 interpolated the bands from 145 irreducible k-points. The sums over the Fermi surface are at 300 K, without spin–orbit coupling. The plasma frequency is Drude's, unscreened. All electrons are taken to have one mean free path λ, which isn't calculated. Correlations that make electrons heavier are left out."], "values": {"plasma_frequency_eV": 8.14, "rms_fermi_velocity_1e5_m_per_s": 9.82, "resistivity_times_mean_free_path_1e-16_ohm_m2": 7.32}, "structure": {"cell": {"a": 5.8}, "sites": [["Ni", "4a", 0, 0, 0], ["Cu", "4b", 0.5, 0.5, 0.5], ["Zn", "4c", 0.25, 0.25, 0.25], ["Ga", "4d", 0.75, 0.75, 0.75]], "relaxed_in": "r²SCAN", "starting_structure": "a calculated one from the Open Quantum Materials Database"}, "ground_state": {"method": "r²SCAN", "program": "dft", "energy_above_hull_meV_per_atom": 55, "magnetic_order": "none"}, "notes_on_the_results": {"notes": ["On their own k-mesh, these sums have 0.32 states per eV and atom at the Fermi level."]}, "run_times": {"this_property": ["r²SCAN single point with band energies, 3 runs (4 atoms, 1,024 k-points): from 7 s (bands at 56 k-points) to 15 s (bands at 320 k-points) on 4 vCPUs (AMD EPYC), summing to 31 s.", "BoltzTraP2, band interpolation and Boltzmann transport, 2 runs (4 atoms, 3 bands): 9 s (56 irreducible k-points) and 10 s (145 irreducible k-points) on 4 vCPUs (AMD EPYC).", "Together these used 3.3 vCPU-minutes."]}}